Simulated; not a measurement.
{"formula": "Ca2NiPoO6", "space_group": "P2_1/c", "property": "altermagnetism and spin splitting", "method": {"name": "r²SCAN+U (U = 2.4 eV on Ni)", "program": "dft", "known_error": "Its classing of a given order agreed with a second analysis for all 137 antiferromagnets in our tests, so it is as sure as the calculated order and structure."}, "notes": ["The values leave out spin–orbit coupling.", "The remaining notes are on the crystal's structure and ground state.", "Nearly all the compounds of Po from which the hull is built are copies of like elements' compounds, so a missing competing phase is likelier than usual.", "In our tests on oxides of divalent Mn or Ni, the gap in r²SCAN with a U was mostly too narrow, by up to 1.8 eV.", "r²SCAN+U can choose the wrong magnetic order, or give one to a crystal that really has none."], "values": {"is_altermagnet": false, "largest_spin_moment_within_a_sphere_μB": 1.67, "best_other_order_less_best_altermagnet_meV_per_magnetic_atom": -1.8}, "structure": {"cell": {"a": 5.505, "b": 5.694, "c": 9.528, "beta": 124.44}, "sites": [["Ca", "4e", 0.2301, 0.0583, 0.7471], ["Ni", "2a", 0, 0, 0], ["Po", "2d", 0.5, 0, 0.5], ["O", "4e", 0.1472, 0.1987, 0.4482], ["O", "4e", 0.2472, 0.7046, 0.4426], ["O", "4e", 0.3571, 0.04, 0.2507]], "relaxed_in": "r²SCAN+U (U = 2.4 eV on Ni)", "starting_structure": "a guess, made by putting other elements into another crystal's structure, with its cell estimated from like compounds, by learned potentials and a fit to DFT's volumes"}, "ground_state": {"method": "r²SCAN+U", "program": "dft", "energy_above_hull_meV_per_atom": 17, "magnetic_order": "antiferromagnetic"}, "notes_on_the_results": {"notes": ["In the calculated order, spins are opposed in all of the Ni–Ni pairs at 5.51 Å and in half at 5.55 Å. The real crystal's pattern can be another.", "It isn't an altermagnet, since a translation takes one spin's atoms to the other's, which makes the two spins' bands the same at every k-point. Of the orders that were searched, the best altermagnet lies 1.8 meV per Ni higher. That compares the best order of each sort on the structure and k-points of the search's rougher runs, and so leaves out what each gains by relaxing. The two oppose about the same shares of the near pairs of spins, so a list of orders by those shares may show them as one."]}}